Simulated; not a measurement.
{"material": "amorphous SiO₂/largely crystalline HfO₂ with an oxide layer of Tm, at 10.9×10¹⁴ cations/cm²", "family": "thinner and thicker dipole layers between amorphous silica and largely crystalline hafnia", "design": {"dopant": "Tm", "codopant": null, "share": 50, "cations": 12}, "added_cations_1e14_per_cm2": {"Tm": 10.88}, "method": "Learned potentials made this structure. NEP89 quenched the two films, and PET-MAD relaxed them, and then, with every mass set to 25 u, melted the middle of the stack at 5000 K, held it at 3200 K for 4.5 ps, cooled it to 1400 K in 9 ps and then to 100 K, and relaxed it. r²SCAN in our DFT code at 500 eV (PAW, Γ point, dipole correction) then relaxed it for up to 12 steps, towards 0.12 eV/Å. Atoms tagged 0 stayed where the potentials put them, and those tagged 2 moved as one body. The undoped stacks' and crystalline oxides' values were calculated beforehand in our DFT code, with the same PAW files. A threshold shift is the vacuum step of a blank, which is the same stack with a layer of HfO₂, less this stack's. The learned potential is poor for open 4f shells, so it melted Lu in place of Tm, and only the DFT relaxation tells the two apart. There Tm is trivalent, with its 4f electrons held in the core, so their levels are left out of the gap. The blank's layer has as many cations as this one. What HSE06 adds to the blank is taken from a blank with eight. No cell was tested for whether bonds still join the silica to the hafnia.", "check_against_measurements": "At this dose the method failed its check. With La, Al and Y, mean shifts from the blank were 0.37 V off, where predicting no shift gives 0.29, though the three came out in the measured order. From the stack with no layer, which wasn't the check's zero, they were 0.20 V off. The measured values were interpolated or scaled from other doses, and the other elements and quantities are unchecked at this one. No measured shift was compared for Tm.", "limits": "There is no silicon channel, gate metal or fixed charge, and the layer was put at the interface by hand. The potentials have no explicit long-range electrostatics. PET-MAD's energies favour large dipoles more than r²SCAN's do, so it probably exaggerates differences between layers. The slab's free faces can set its gap. The melt's height is fixed by an assumed volume for each oxide, which the added thickness mostly repeats.", "note": "This is one small glass. Its step scatters from glass to glass by 0.6 to 1.2 V, depending on the layer, so only the mean of many is a prediction. A state's shares are as our DFT code divides it among the atoms, and another division would give other shares.", "caution": "Some of these results are doubtful; see the notes after them.", "zero_of_the_shifts": "The blank only adds HfO₂ to HfO₂, which should shift nothing, yet its vacuum step lies 0.41 ± 0.05 V from that of the stack with no layer, for an unknown cause. So the zero of these shifts is unsure by about that much, and those from the blank were mostly more negative than the measured ones. This layer's mean shift is negative from the blank and positive from the stack with no layer, so the calculation doesn't show which way it moves a threshold.", "threshold_shift_of_all_cells_V": {"mean": -0.392, "standard_error": 0.08, "cells": 128, "mean_from_the_stack_with_no_layer": 0.018}, "r2SCAN": {"vacuum_step_hafnia_less_silica_eV": -1.913, "slab_gap_eV": 3.937, "highest_filled_state_shares": {"O": 0.96, "Si": 0.03, "Hf": 0.0, "Tm": 0.01}, "lowest_empty_state_shares": {"O": 0.57, "Si": 0.02, "Hf": 0.12, "Tm": 0.3}, "threshold_shift_V": 0.2, "largest_force_left_eV_per_angstrom": 0.096, "dopants": {"Tm": {"effective_coordination_number": 4.91, "oxygen_bond_angstrom": 2.184, "share_of_its_oxygens_on_Si": 0.41, "share_of_its_oxygens_on_Hf": 0.51}}, "Si_O_Si_bridges": 41, "oxygens_on_one_Si": 14, "O_O_bonds": 0}, "structure_from_the_learned_potentials": {"cell_angstrom": [10.5, 10.5, 30.0], "elements": "O Si Si O O Si Si O O Si O O O O O O Si Si O O O O O Si O O O O O Si O O Si Si Si O O O O O Si O Si O O Si O Si O O O O O O Si Si Si O Si O Si O O O O O Si Si Si O O O O O O O Hf O O Hf Hf O Hf O Hf O O Hf O O O Hf O O Hf O Hf O O Hf O O O O Hf O O O Hf Hf O O O Hf O Hf O Hf O O O Hf O Hf O Hf O O O Hf O O Hf O O Hf O Hf O O O Hf O O Tm Tm O Tm O Tm O O O O O O O O Tm Tm Tm O Tm Tm O Tm O Tm O O O O O Tm", "tags": "011101101001001000001100111100000101100011010011010001100011010011011000122121121211212112122221111211222212211222212111211221121211122122112122111111111111111111111111111111", "positions_angstrom": [[3.617, 1.126, 7.264], [5.936, 5.447, 14.332], [8.584, 1.792, 13.304], [7.585, 0.761, 9.746], [2.63, 7.328, 5.438], [7.025, 6.161, 11.644], [2.674, 1.309, 13.321], [6.095, 4.151, 5.675], [7.398, 7.583, 12.403], [1.507, 3.139, 6.06], [9.418, 0.23, 5.891], [1.961, 7.969, 10.005], [2.141, 4.634, 5.821], [0.182, 6.115, 5.883], [6.144, 2.92, 10.056], [10.441, 2.784, 5.728], [6.279, 2.517, 5.865], [1.749, 6.162, 6.214], [7.219, 9.412, 6.743], [8.988, 1.961, 7.814], [3.746, 2.164, 14.191], [7.52, 9.02, 14.765], [2.459, 2.173, 5.164], [8.832, 9.543, 6.844], [6.535, 5.141, 12.849], [4.424, 8.711, 10.818], [8.172, 5.575, 10.712], [10.376, 6.693, 10.965], [9.32, 8.074, 6.448], [2.61, 7.685, 8.533], [4.846, 8.746, 6.204], [6.202, 2.205, 7.464], [6.778, 5.261, 6.665], [6.61, 8.345, 13.617], [9.443, 6.507, 6.819], [10.121, 1.167, 10.16], [7.853, 1.85, 14.82], [1.699, 2.822, 7.655], [9.465, 6.393, 8.451], [7.808, 2.2, 5.413], [1.349, 7.276, 11.343], [5.721, 6.451, 10.734], [3.26, 8.761, 5.981], [10.414, 4.304, 9.906], [5.09, 1.649, 5.148], [9.194, 1.832, 6.19], [2.691, 1.806, 9.753], [4.629, 9.961, 11.829], [9.324, 9.931, 8.343], [7.414, 1.93, 12.169], [3.969, 6.852, 8.847], [2.619, 8.9, 7.459], [6.53, 4.688, 8.165], [5.951, 7.088, 14.501], [6.683, 1.574, 10.789], [3.077, 2.262, 8.291], [6.088, 8.315, 7.11], [6.265, 6.781, 6.62], [9.626, 5.672, 9.921], [3.251, 0.073, 12.421], [3.602, 1.123, 5.633], [1.922, 2.487, 12.478], [8.343, 5.433, 6.32], [1.749, 6.509, 7.821], [5.502, 9.386, 13.094], [9.449, 3.177, 13.333], [5.746, 3.326, 8.542], [9.046, 0.867, 9.049], [5.057, 7.589, 9.817], [5.972, 8.356, 8.743], [3.092, 10.142, 5.131], [4.138, 3.494, 8.391], [9.429, 1.069, 18.921], [0.288, 8.027, 22.846], [0.337, 9.778, 24.801], [9.567, 9.938, 20.932], [1.703, 9.777, 23.326], [10.098, 9.947, 16.258], [1.831, 0.575, 14.531], [6.951, 2.77, 23.344], [10.226, 7.964, 20.855], [5.54, 1.025, 22.856], [2.605, 3.019, 19.36], [1.524, 2.883, 21.153], [9.543, 4.521, 24.436], [5.384, 2.043, 16.618], [8.395, 9.774, 24.866], [10.395, 4.572, 20.738], [1.606, 1.136, 19.295], [8.063, 4.52, 23.058], [1.089, 4.403, 19.028], [6.951, 6.271, 23.344], [3.138, 9.775, 24.86], [8.397, 6.274, 24.866], [1.702, 2.776, 23.323], [4.371, 10.247, 19.484], [2.358, 6.248, 19.208], [9.324, 7.188, 17.454], [9.466, 2.762, 20.96], [6.955, 9.772, 23.34], [1.599, 9.831, 21.187], [8.442, 8.088, 19.724], [5.581, 2.77, 24.817], [5.536, 4.52, 22.858], [1.701, 6.277, 23.326], [2.817, 8.027, 23.042], [3.328, 4.55, 17.786], [8.066, 8.022, 23.053], [9.541, 8.023, 24.436], [1.438, 4.373, 16.785], [3.536, 4.97, 20.252], [5.537, 8.016, 22.857], [8.396, 2.77, 24.869], [9.544, 1.024, 24.435], [5.582, 6.268, 24.817], [0.455, 8.191, 17.044], [0.286, 4.525, 22.844], [5.506, 0.948, 20.703], [9.058, 5.961, 14.753], [2.257, 2.412, 17.215], [0.339, 2.776, 24.802], [2.471, 9.62, 19.377], [6.66, 2.777, 21.216], [4.284, 4.524, 24.438], [5.581, 9.772, 24.807], [7.753, 6.234, 19.364], [1.318, 6.306, 21.028], [2.82, 1.024, 23.04], [9.264, 6.21, 21.066], [4.285, 8.023, 24.438], [3.538, 7.829, 18.983], [6.309, 4.26, 18.898], [0.18, 1.125, 20.777], [2.816, 4.529, 23.042], [0.337, 6.274, 24.802], [8.05, 10.047, 19.507], [0.291, 1.03, 22.844], [4.286, 1.023, 24.437], [10.255, 3.21, 16.632], [6.477, 6.854, 17.815], [8.068, 1.023, 23.05], [5.362, 4.398, 20.745], [3.139, 2.775, 24.853], [3.139, 6.277, 24.857], [2.9, 4.272, 13.354], [7.816, 7.195, 16.091], [6.557, 6.014, 20.966], [0.94, 2.613, 10.522], [5.404, 0.65, 11.117], [3.565, 0.976, 16.106], [0.961, 8.258, 12.573], [0.916, 8.122, 19.189], [1.982, 9.892, 17.414], [1.472, 4.753, 14.794], [4.486, 4.867, 14.653], [8.972, 4.666, 19.132], [6.824, 4.886, 15.604], [4.904, 9.82, 16.272], [0.402, 1.13, 17.29], [8.813, 3.87, 15.173], [5.29, 8.688, 17.994], [6.81, 9.942, 21.133], [0.259, 9.714, 14.092], [0.339, 6.35, 13.764], [7.274, 9.536, 17.671], [6.794, 0.344, 16.029], [1.523, 6.352, 17.304], [5.265, 4.08, 16.996], [2.081, 5.979, 12.143], [0.714, 7.815, 15.128], [6.74, 1.125, 19.161], [9.415, 0.445, 13.163], [4.294, 2.528, 20.225], [7.978, 2.829, 19.442]]}, "structure_after_r2SCAN": {"cell_angstrom": [10.5, 10.5, 30.0], "elements": "O Si Si O O Si Si O O Si O O O O O O Si Si O O O O O Si O O O O O Si O O Si Si Si O O O O O Si O Si O O Si O Si O O O O O O Si Si Si O Si O Si O O O O O Si Si Si O O O O O O O Hf O O Hf Hf O Hf O Hf O O Hf O O O Hf O O Hf O Hf O O Hf O O O O Hf O O O Hf Hf O O O Hf O Hf O Hf O O O Hf O Hf O Hf O O O Hf O O Hf O O Hf O Hf O O O Hf O O Tm Tm O Tm O Tm O O O O O O O O Tm Tm Tm O Tm Tm O Tm O Tm O O O O O Tm", "tags": "011101101001001000001100111100000101100011010011010001100011010011011000122121121211212112122221111211222212211222212111211221121211122122112122111111111111111111111111111111", "positions_angstrom": [[3.617, 1.126, 7.264], [6.12, 5.591, 14.268], [8.723, 1.909, 13.139], [7.563, 0.769, 9.716], [2.63, 7.328, 5.438], [7.083, 6.26, 11.557], [2.791, 1.468, 13.231], [6.095, 4.151, 5.675], [7.414, 7.724, 12.24], [1.507, 3.139, 6.06], [9.418, 0.23, 5.891], [1.951, 8.11, 9.931], [2.141, 4.634, 5.821], [0.182, 6.115, 5.883], [6.14, 2.953, 10.067], [10.441, 2.784, 5.728], [6.279, 2.517, 5.865], [1.749, 6.162, 6.214], [7.219, 9.412, 6.743], [8.988, 1.961, 7.814], [3.971, 2.259, 14.003], [7.689, 9.208, 14.535], [2.459, 2.173, 5.164], [8.832, 9.543, 6.844], [6.651, 5.248, 12.782], [4.407, 8.726, 10.81], [8.225, 5.634, 10.667], [10.477, 6.673, 10.943], [9.32, 8.074, 6.448], [2.61, 7.685, 8.533], [4.846, 8.746, 6.204], [6.202, 2.205, 7.464], [6.778, 5.261, 6.665], [6.694, 8.49, 13.488], [9.443, 6.507, 6.819], [10.094, 1.17, 10.16], [8.118, 2.027, 14.707], [1.699, 2.822, 7.655], [9.465, 6.393, 8.451], [7.808, 2.2, 5.413], [1.421, 7.356, 11.239], [5.732, 6.46, 10.699], [3.26, 8.761, 5.981], [10.433, 4.316, 9.835], [5.09, 1.649, 5.148], [9.194, 1.832, 6.19], [2.694, 1.794, 9.75], [4.61, 10.006, 11.779], [9.324, 9.931, 8.343], [7.428, 1.924, 12.146], [3.969, 6.852, 8.847], [2.619, 8.9, 7.459], [6.53, 4.688, 8.165], [6.135, 7.228, 14.44], [6.684, 1.591, 10.761], [3.077, 2.262, 8.291], [6.088, 8.315, 7.11], [6.265, 6.781, 6.62], [9.674, 5.69, 9.899], [3.23, 0.134, 12.382], [3.602, 1.123, 5.633], [2.063, 2.656, 12.402], [8.343, 5.433, 6.32], [1.749, 6.509, 7.821], [5.496, 9.461, 13.048], [9.563, 3.303, 13.049], [5.746, 3.326, 8.542], [9.034, 0.863, 9.038], [5.047, 7.606, 9.807], [5.972, 8.356, 8.743], [3.092, 10.142, 5.131], [4.138, 3.494, 8.391], [9.727, 1.256, 18.658], [0.596, 8.239, 22.589], [0.645, 9.99, 24.543], [9.873, 10.141, 20.69], [2.011, 9.988, 23.068], [10.284, 10.064, 16.102], [1.931, 0.834, 14.49], [7.26, 2.982, 23.087], [10.516, 8.158, 20.624], [5.848, 1.236, 22.598], [2.901, 3.212, 19.137], [1.835, 3.065, 20.92], [9.851, 4.733, 24.179], [5.609, 2.162, 16.428], [8.703, 9.986, 24.609], [10.689, 4.771, 20.502], [1.888, 1.339, 19.028], [8.371, 4.732, 22.8], [1.378, 4.584, 18.816], [7.26, 6.483, 23.087], [3.446, 9.986, 24.603], [8.705, 6.486, 24.609], [2.01, 2.988, 23.066], [4.655, 10.438, 19.261], [2.67, 6.416, 18.987], [9.602, 7.307, 17.28], [9.77, 2.954, 20.714], [7.263, 9.984, 23.082], [1.916, 10.059, 20.943], [8.746, 8.282, 19.512], [5.89, 2.982, 24.559], [5.844, 4.731, 22.6], [2.009, 6.488, 23.068], [3.126, 8.239, 22.784], [3.597, 4.77, 17.611], [8.374, 8.234, 22.795], [9.85, 8.235, 24.178], [1.715, 4.546, 16.584], [3.841, 5.158, 20.051], [5.845, 8.227, 22.6], [8.704, 2.982, 24.612], [9.852, 1.235, 24.178], [5.89, 6.48, 24.559], [0.715, 8.348, 16.876], [0.594, 4.737, 22.587], [5.819, 1.149, 20.429], [9.259, 6.157, 14.565], [2.555, 2.628, 16.981], [0.647, 2.988, 24.544], [2.754, 9.824, 19.132], [6.976, 2.966, 20.954], [4.593, 4.736, 24.181], [5.889, 9.984, 24.55], [8.074, 6.428, 19.121], [1.612, 6.512, 20.788], [3.128, 1.236, 22.782], [9.562, 6.403, 20.841], [4.593, 8.235, 24.181], [3.807, 8.022, 18.784], [6.621, 4.44, 18.662], [0.483, 1.326, 20.522], [3.124, 4.74, 22.785], [0.646, 6.486, 24.545], [8.366, 10.229, 19.256], [0.599, 1.242, 22.587], [4.594, 1.235, 24.179], [10.512, 3.41, 16.417], [6.762, 7.023, 17.619], [8.376, 1.234, 22.792], [5.681, 4.594, 20.495], [3.447, 2.987, 24.595], [3.447, 6.489, 24.6], [3.175, 4.405, 13.154], [8.079, 7.447, 15.916], [6.865, 6.216, 20.719], [0.92, 2.628, 10.505], [5.385, 0.693, 11.073], [3.805, 1.083, 15.941], [1.029, 8.361, 12.438], [1.2, 8.345, 18.964], [2.268, 10.1, 17.167], [1.739, 4.89, 14.597], [4.677, 4.994, 14.613], [9.287, 4.858, 18.904], [7.076, 5.02, 15.469], [5.181, 9.956, 16.111], [0.68, 1.311, 16.994], [9.062, 4.048, 14.94], [5.567, 8.833, 17.828], [7.12, 10.15, 20.869], [0.45, 9.86, 13.938], [0.588, 6.502, 13.654], [7.578, 9.641, 17.448], [7.046, 0.513, 15.882], [1.801, 6.524, 17.101], [5.501, 4.195, 16.804], [2.266, 6.122, 12.007], [1.022, 7.996, 14.978], [7.034, 1.299, 18.862], [9.599, 0.591, 13.014], [4.617, 2.725, 19.941], [8.297, 3.01, 19.176]]}, "notes_on_the_results": {"known_limit": "Where our DFT code holds a lanthanide's 4f shell in the core, it uses pslibrary's PAW files with an added f projector. That projector was set by agreement with VASP, so a repeat in VASP isn't wholly independent. "}, "run_times": ["melt and quench of 2 cells with the learned potential PET-MAD, 64 runs (174 atoms): 3,238 to 5,021 s each on 4 vCPUs (AMD EPYC).", "r²SCAN relaxation in our DFT code, 128 runs (174 atoms): 156 to 1,093 s each on 16 vCPUs (AMD EPYC, Intel Xeon).", "HSE06 single point in our DFT code, 4 runs (174 atoms): 609 to 1,750 s each on 16 vCPUs (AMD EPYC, Intel Xeon)."]}